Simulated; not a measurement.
{"formula": "TiNbP", "space_group": "Pnma", "property": "plasma frequency and Fermi velocity", "method": {"name": "r²SCAN", "program": "The DFT code and BoltzTraP2 26.3.1", "known_error": "In our tests on 28 metals, its plasma frequencies missed the measured ones by 13% in the median and were mostly too high, most of all in the magnets Fe and FeSn, at 1.7 and 2.6 times the measured."}, "notes": ["BoltzTraP2 interpolated the bands from 1260 irreducible k-points. The sums over the Fermi surface are at 300 K, without spin–orbit coupling. The plasma frequency is Drude's, unscreened. All electrons are taken to have one mean free path λ, which isn't calculated. Correlations that make electrons heavier are left out."], "structure": {"cell": {"a": 6.613, "b": 3.444, "c": 8.162}, "sites": [["Ti", "4c", 0.0363, 0.25, 0.1688], ["Nb", "4c", 0.1436, 0.25, 0.5614], ["P", "4c", 0.2533, 0.25, 0.8566]], "relaxed_in": "r²SCAN", "starting_structure": "a calculated one from the Open Quantum Materials Database"}, "values": {"plasma_frequency_eV": 3.18, "rms_fermi_velocity_1e5_m_per_s": 3.62, "resistivity_times_mean_free_path_1e-16_ohm_m2": 18.7, "lowest_plasma_frequency_eV": 2.86, "highest_plasma_frequency_eV": 3.35, "resistivity_times_mean_free_path_along_best_axis_1e-16_ohm_m2": 17.2, "resistivity_times_mean_free_path_along_worst_axis_1e-16_ohm_m2": 21.5}, "ground_state": {"method": "r²SCAN", "program": "dft", "energy_above_hull_meV_per_atom": 40, "magnetic_order": "none"}, "notes_on_the_results": {"notes": ["The plasma frequency is 3.35 eV along a, 3.30 along c and 2.86 along b, with a root mean square of 3.18. On their own k-mesh, these sums have 0.46 states per eV and atom at the Fermi level.", "The resistivity times λ is 17.2 × 10⁻¹⁶ Ω m² along a, 18.0 along c and 21.5 along b, with a harmonic mean of 18.7.", "The remaining notes are on the crystal's structure and ground state.", "The crystal lies 40 meV per atom above another structure of this formula, one built by analogy with a form of UTiP, in space group Pnma too but with its atoms arranged differently."]}, "run_times": {"this_property": ["r²SCAN single point with band energies, 7 runs (12 atoms, 240 k-points): from 9 s to 44 s (both of those: bands at 320 k-points) on 16 vCPUs, summing to 2.5 min.", "BoltzTraP2, band interpolation and Boltzmann transport, 4 runs (12 atoms, 7 bands): from 3 s (75 irreducible k-points) to 10 s (1,260 irreducible k-points) on 4 vCPUs (Intel Xeon), summing to 21 s.", "Together these used 42 vCPU-minutes."]}}